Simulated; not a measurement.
{"formula": "Cr2MoSiO6", "space_group": "P1", "property": "effective masses", "method": {"name": "r²SCAN+U without spin–orbit coupling or phonons, as the bare bands' conductivity masses, averaged over each edge's carriers at 300 K", "program": "Our DFT code and BoltzTraP2 26.3.1"}, "notes": ["A carrier's mass is the harmonic mean over directions.", "The distance to the next band is the least at one k-point, among the states within 0.1 eV of the edge.", "A density-of-states mass is that of one band with both spins which would hold as many carriers.", "The moments are held in their order, which a real crystal may have lost at 300 K. Another order, even of nearly the same energy, can halve or double a heavy mass.", "These masses can depend strongly on the U, and with the same U two codes differed by a quarter in one of our tests. Real carriers in such a crystal may hop as small polarons, which are left out.", "Coordinates of k are in the reciprocal axes of the conventional cell.", "The remaining notes are on the crystal's structure and ground state.", "In r²SCAN+U, our DFT code puts Mo₂O₃, of which our lists have no measured sample, 0.2 eV per Mo below a mixture of Mo and MoO₂, with the metal at its fitted energy. VASP, whose U acts on other orbitals, puts it 0.1 eV above. So the energy of a reaction in which trivalent Mo changes its valence is unsure by a few tenths of an eV per Mo, which can bear on the energy above the hull.", "The gap in r²SCAN+U may be too narrow, but a U on Mo or W can also open a gap in a crystal that is really a metal.", "r²SCAN+U can choose the wrong magnetic order, or give one to a crystal that really has none."], "caution": "Some of these results are doubtful; see the notes after them.", "structure": {"cell": {"a": 4.957, "b": 4.966, "c": 5.391, "alpha": 64.11, "beta": 89.34, "gamma": 60.05}, "sites": [["Cr", "1a", 0, 0, 0], ["Cr", "1a", 0.492, 0.0294, 0.4666], ["Mo", "1a", 0.304, 0.4153, 0.8899], ["Si", "1a", 0.8036, 0.4056, 0.405], ["O", "1a", 0.0672, 0.2371, 0.2099], ["O", "1a", 0.1672, 0.2411, 0.6547], ["O", "1a", 0.4711, 0.4822, 0.2122], ["O", "1a", 0.5798, 0.5532, 0.6322], ["O", "1a", 0.7133, 0.853, 0.2055], ["O", "1a", 0.8853, 0.9466, 0.6627]], "relaxed_in": "r²SCAN+U (U = 1 eV on Cr and 2.7 eV on Mo)", "starting_structure": "a calculated one from the Alexandria database"}, "values": {"electron_mass_mₑ": 3.7, "electron_masses_by_direction_mₑ": {"at 14° from [101]": 2.4, "at 20° from [1−1−1]": 3.0, "at 22° from the normal to the ac plane": 25}, "electron_density_of_states_mass_mₑ": 4.1, "effective_density_of_conduction_states_at_300_K_per_cm3": 2.1e+20, "conduction_bottom_at": "zone-boundary point k = (0, 0.5, 0)", "distance_to_the_next_conduction_band_of_its_spin_eV": 0.24, "distance_to_the_conduction_bottom_of_the_other_spin_eV": 0.71, "hole_mass_mₑ": 2.2, "hole_masses_by_direction_mₑ": {"at 18° from [1−11]": 1.2, "at 19° from [10−1]": 3.7, "at 7° from [110]": 4.3}, "hole_density_of_states_mass_mₑ": 1.5, "effective_density_of_valence_states_at_300_K_per_cm3": 4.8e+19, "valence_top_at": "zone-boundary point k = (0, 0.5, 0.5)", "distance_to_the_next_valence_band_of_its_spin_eV": 1.75, "distance_to_the_valence_top_of_the_other_spin_eV": 2.02}, "ground_state": {"method": "r²SCAN+U", "program": "our DFT code", "energy_above_hull_meV_per_atom": 175, "magnetic_order": "ferrimagnetic"}, "notes_on_the_results": {"notes": ["HSE06 puts the conduction bottom near k = (0.25, 0.05, −0.5), so the electrons' masses may differ from these.", "The gap of these bands, 0.91 eV, is well under HSE06's, 2.18, but HSE06 can overstate the gaps of such compounds, so either may be the nearer.", "The remaining notes are on the crystal's structure and ground state.", "The lowest calculated mixture of competing phases rests on the fitted energy of Mo, with which that metal's compounds are usually off by 0.1 eV for each of its atoms, and seldom by over 0.3. Alloys and other metal-rich compounds of Mo are left out in r²SCAN+U, and one of them might lower the mixture."], "on_the_method": {"known_error": "We have no test on magnets or on bands as narrow as its electrons', whose masses depend strongly on the functional and the U, and whose real carriers often hop as small polarons."}}, "run_times": {"this_property": ["Our DFT code, r²SCAN+U single point with band energies, 6 runs (10 atoms, 432 k-points, spin-polarised): from 14 s (bands at 7 k-points) to 36 s (bands at 320 k-points) on 16 vCPUs (AMD EPYC), summing to 3.0 min.", "BoltzTraP2, band interpolation and Boltzmann transport (10 atoms, 3 bands, 578 irreducible k-points): 32 s on 4 vCPUs (AMD EPYC).", "Together these used 51 vCPU-minutes."]}}